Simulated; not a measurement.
{"material": "amorphous Si₈₆Ti₁₄ oxide", "nominal_atomic_percent": {"O": 66.67, "Si": 28.67, "Ti": 4.67}, "how_its_cells_were_made": "The learned potential PET-MAD-S 1.6 cooled 6 melts of about 100 atoms (starting temperature 4100 to 4500 K) at 90 to 99 K/ps, with its pressure corrected to DFT's, to 45% of their starting temperature, and then to 300 K in a few ps. VASP, in r²SCAN+rVV10 without spin, then relaxed each glass's atoms and volume at 0 K. Springs kept the hot anions from pairing. So fast a quench leaves more disorder than a real glass has, and the composition may really crystallise or unmix.", "cell": "Number 2 of 6. One cell's values scatter about the glass's.", "atoms_in_the_cell": {"O": 66, "Si": 29, "Ti": 4}, "structure": {"method": "A learned potential's quench, last relaxed in r²SCAN+rVV10 by our DFT code.", "cubic_cell_side_angstrom": 11.052, "positions_angstrom": {"O": [[6.18, 3.43, 6.62], [3.85, 8.81, 10.11], [5.56, 2.8, 0.45], [7.65, 2.76, 8.59], [0.19, 3.81, 0.72], [5.8, 9.5, 3.03], [1.42, 7.25, 3.24], [1.65, 10.22, 6.5], [5.52, 4.3, 8.94], [2.45, 3.22, 9.47], [5.48, 7.99, 0.98], [4.75, 3.1, 4.56], [7.99, 10.61, 4.04], [6.24, 5.21, 1.14], [2.65, 9.27, 4.35], [3.45, 9.51, 1.63], [1.11, 0.34, 4.15], [5.77, 0.63, 4.48], [9.43, 10.5, 6.46], [5.6, 6.88, 9.62], [3.44, 3.7, 6.72], [8.16, 6.49, 5.64], [6.9, 10.42, 6.45], [6.52, 0.8, 2.0], [0.02, 1.6, 2.12], [10.19, 6.44, 4.08], [8.78, 4.65, 0.74], [0.96, 7.65, 9.03], [7.87, 5.89, 3.01], [0.6, 1.52, 10.46], [9.65, 3.4, 6.96], [10.58, 5.84, 10.17], [9.89, 3.47, 9.61], [4.06, 5.09, 10.78], [3.72, 6.05, 8.06], [5.0, 5.54, 5.75], [4.49, 10.22, 7.69], [10.62, 2.32, 4.71], [1.39, 9.74, 10.78], [10.09, 8.31, 2.22], [5.03, 7.96, 6.65], [8.17, 7.13, 0.75], [0.89, 5.22, 7.93], [2.67, 0.48, 9.13], [1.8, 2.91, 3.52], [3.95, 4.0, 2.11], [3.79, 1.39, 3.02], [4.54, 0.38, 0.18], [3.56, 1.07, 5.81], [8.24, 9.71, 0.63], [4.09, 7.47, 3.2], [1.23, 2.11, 7.72], [6.34, 9.31, 9.79], [2.84, 6.93, 5.55], [7.02, 0.73, 10.56], [7.49, 7.97, 7.66], [0.06, 8.99, 4.59], [8.44, 10.23, 8.97], [10.98, 9.97, 8.61], [7.66, 5.32, 7.92], [8.25, 1.64, 5.6], [9.8, 1.22, 8.35], [9.83, 6.77, 7.76], [10.17, 8.46, 10.64], [2.33, 2.25, 1.07], [8.8, 4.14, 4.62]], "Si": [[4.83, 3.95, 5.91], [0.39, 8.97, 9.79], [4.65, 5.59, 9.34], [0.73, 2.29, 0.83], [10.94, 7.76, 3.51], [4.96, 4.26, 0.84], [0.61, 1.78, 3.64], [2.75, 7.68, 4.09], [7.57, 10.3, 10.31], [4.43, 1.5, 4.52], [10.09, 4.47, 10.85], [9.68, 10.71, 8.06], [7.75, 5.71, 1.42], [8.76, 5.74, 4.35], [8.29, 6.65, 7.25], [5.86, 1.21, 0.56], [4.68, 8.65, 2.24], [3.03, 2.71, 2.46], [0.03, 6.36, 8.7], [4.11, 6.66, 6.53], [9.2, 8.38, 0.86], [8.14, 0.01, 5.61], [6.55, 10.9, 3.31], [9.31, 2.87, 5.46], [5.31, 8.22, 10.45], [9.25, 2.7, 8.38], [1.69, 1.76, 9.28], [1.31, 9.99, 4.93], [6.78, 3.97, 8.01]], "Ti": [[2.01, 3.81, 7.8], [3.07, 0.06, 7.26], [6.11, 9.18, 7.48], [3.15, 10.2, 11.02]]}}, "density": {"method": "The volume that VASP's r²SCAN+rVV10 gave after the learned potential's quench.", "known_error": "It was 4% from the measured density (root mean square) in 45 oxide glasses and dense films.", "g_per_cm3": 2.54}, "thermal_conductivity": {"method": "Calculated by the harmonic theory of Allen and Feldman, in r²SCAN+rVV10 without spin, by our plane-wave PAW DFT code. That relaxed the cell's atoms again at its volume, to 0.003 eV/Å, and found its force constants by perturbation theory, at 500 eV and Γ. They were interpolated to 4×4×4 wavevectors, with the long-ranged forces of the Born charges. A mode's diffusivity sums its couplings to the others by the heat flux, and we gave that sum's delta function a Gaussian's standard deviation of 1.5 meV, which is four spacings of the lower half of the modes. The modes have Bose–Einstein statistics, and the structure is frozen at every temperature. Anharmonicity, the long free paths of sound waves, any electrons' heat and a film's interfaces are left out.", "known_error": "It usually reads low, and it failed its check on films. For about 55 bulk oxide glasses at room temperature, it gave a median 0.8 of the measured value, and 0.65 to 1.1 for eight in ten. About a quarter of those were measured as diffusivities, which we multiplied by our own heat capacities. For 19 oxide and nitride films the median was 0.8 too, but that range was 0.5 to 1.6, and it predicted the changes between one laboratory's films no better than assuming none. In–Zn and In–Ga–Zn oxides read 0.45 to 0.75, and no oxide of Hf or Zr could be checked. Other temperatures are nearly unchecked, and the cold values can be much lower still, as Si₃N₄'s was at 100 K.", "at_300_k_w_per_m_k": 0.989, "along_x_y_and_z_at_300_k_w_per_m_k": [0.918, 1.01, 1.03], "by_temperature_w_per_m_k": {"100 K": 0.496, "150 K": 0.686, "200 K": 0.819, "250 K": 0.916, "300 K": 0.989, "400 K": 1.09, "500 K": 1.15, "600 K": 1.2}}, "dielectric_response": {"method": "Perturbation theory in r²SCAN+rVV10 by our DFT code, on a shifted 2×2×2 mesh, with the ions' part from the harmonic modes at Γ. One soft mode can dominate that part in a cell.", "known_error": "These weren't themselves checked against measurements. In 356 oxide cells both constants were a median 2% above those of a method in VASP, whose static constant erred by about 25% against measured oxides. That one was 1.6 to 1.8 times too high for five of nine films with much La or Zr, and only 0.4 to 0.6 of the four highest measured constants, those of Nb₂O₅, SrTa₂O₆, LaLuO₃ and a bismuth borate.", "electronic_dielectric_constant": 2.5, "static_dielectric_constant": 5.24, "mean_born_charges_e": {"O": -1.72, "Si": 3.36, "Ti": 4.01}}, "run_times": ["r²SCAN+rVV10 relaxation, perturbation theory with a field and Allen–Feldman sums in our DFT code (99 atoms): 433 s on 16 vCPUs (AMD EPYC)."]}